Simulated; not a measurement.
{"material": "amorphous SiO₂/largely crystalline HfO₂ with an oxide layer of 75% P and 25% Nd", "family": "dipole layers between amorphous silica and largely crystalline hafnia", "design": {"dopant": "P", "codopant": "Nd", "share": 25}, "added_cations_1e14_per_cm2": {"Nd": 1.81, "P": 5.44}, "method": "Learned potentials made this structure. NEP89 quenched the two films, and PET-MAD relaxed them, and then, with every mass set to 25 u, melted the middle of the stack at 5000 K, held it at 3200 K for 4.5 ps, cooled it to 1400 K in 9 ps and then to 100 K, and relaxed it. r²SCAN in our DFT code at 500 eV (PAW, Γ point, dipole correction) then relaxed it for up to 12 steps, towards 0.12 eV/Å. Atoms tagged 0 stayed where the potentials put them, and those tagged 2 moved as one body. The undoped stacks' and crystalline oxides' values were calculated beforehand in our DFT code, with the same PAW files. A threshold shift is the vacuum step of a blank, which is the same stack with a layer of HfO₂, less this stack's. The learned potential is poor for open 4f shells, so it melted La in place of Nd, and only the DFT relaxation tells the two apart. There Nd is trivalent, with its 4f electrons held in the core, so their levels are left out of the gap. In trials with P alone, no chain of bonds joined the silica to the hafnia in 3 of 16 cells. The shift of such a cell is that of two separate faces with the oxide between them, and not of a bonded gate stack.", "check_against_measurements": "This method missed its check: for six elements, differences between mean shifts were 0.32 V off, where 0.25 was allowed and predicting no change gives 0.44. That supports a large change's direction, and not its size. The other quantities are unchecked. No measured shift was compared for Nd. No measured shift was compared for P.", "limits": "There is no silicon channel, gate metal or fixed charge, and the layer was put at the interface by hand. The potentials have no explicit long-range electrostatics. PET-MAD's energies favour large dipoles more than r²SCAN's do, so it probably exaggerates differences between layers. The slab's free faces can set its gap. The melt's height is fixed by an assumed volume for each oxide, which the added thickness mostly repeats.", "note": "This is one small glass. Its step scatters from glass to glass by 0.6 to 1.2 V, depending on the layer, so only the mean of many is a prediction. A state's shares are as our DFT code divides it among the atoms, and another division would give other shares.", "caution": "Some of these results are doubtful; see the notes after them.", "zero_of_the_shifts": "The blank only adds HfO₂ to HfO₂, which should shift nothing, yet its vacuum step lies 0.26 ± 0.05 V from that of the stack with no layer, for an unknown cause. So the zero of these shifts is unsure by about that much, and those from the blank were mostly more negative than the measured ones.", "threshold_shift_of_all_cells_V": {"mean": -0.706, "standard_error": 0.099, "cells": 126, "mean_from_the_stack_with_no_layer": -0.432}, "r2SCAN": {"vacuum_step_hafnia_less_silica_eV": -1.227, "slab_gap_eV": 4.075, "highest_filled_state_shares": {"O": 0.94, "Si": 0.0, "Hf": 0.06, "P": 0.0, "Nd": 0.0}, "lowest_empty_state_shares": {"O": 0.4, "Si": 0.0, "Hf": 0.6, "P": 0.01, "Nd": 0.0}, "threshold_shift_V": -0.332, "largest_force_left_eV_per_angstrom": 0.093, "dopants": {"Nd": {"effective_coordination_number": 5.36, "oxygen_bond_angstrom": 2.374, "share_of_its_oxygens_on_Si": 0.5, "share_of_its_oxygens_on_Hf": 0.58}, "P": {"effective_coordination_number": 3.91, "oxygen_bond_angstrom": 1.535, "share_of_its_oxygens_on_Si": 0.13, "share_of_its_oxygens_on_Hf": 0.7}}, "Si_O_Si_bridges": 43, "oxygens_on_one_Si": 10, "O_O_bonds": 0}, "structure_from_the_learned_potentials": {"cell_angstrom": [10.5, 10.5, 30.0], "elements": "O O Si O O O O Si Si O O Si O O O Si O O Si Si Si O O Si O O O Si O O Si Si O O O O O Si Si O O O Si Si O O Si O O Si O O O O O O O O O Si O Si Si O O O O Si Si O O Si O Hf O Hf O Hf Hf O O Hf Hf O O O O Hf O O O O O O O Hf O Hf O Hf O Hf O O Hf O O Hf O O O Hf O Hf O O O O O Hf O O O Hf O O O O Hf Hf O Hf Hf Hf O O O Hf O O O O O Hf O O O O O P Nd O P P P O O P O O O O P O Nd O O O O O", "tags": "01110100010100111001001000001100110001001010111011101010000110101111011111221112112122221122211211111212211122222222111112111212122112122221122211111111111111111111111111", "positions_angstrom": [[2.293, 9.936, 7.176], [7.567, 0.35, 10.329], [5.25, 7.137, 12.497], [5.715, 6.782, 10.94], [10.026, 10.475, 7.382], [9.36, 7.127, 11.755], [7.614, 9.796, 6.073], [3.198, 8.731, 6.582], [0.568, 2.601, 8.65], [4.095, 1.838, 12.677], [9.346, 1.275, 5.285], [3.725, 1.319, 11.175], [1.461, 1.271, 8.657], [9.196, 4.045, 5.416], [8.32, 10.486, 13.094], [6.318, 5.79, 9.795], [7.956, 5.225, 12.87], [6.15, 9.936, 8.228], [1.002, 10.329, 8.076], [7.76, 1.464, 13.659], [3.392, 6.002, 7.458], [3.493, 7.612, 7.735], [6.213, 1.116, 13.96], [0.441, 7.893, 5.782], [5.853, 1.203, 6.267], [0.282, 7.858, 7.423], [1.754, 5.787, 7.525], [6.083, 5.442, 6.724], [7.883, 5.686, 10.133], [3.601, 2.597, 10.175], [0.398, 6.431, 8.234], [9.341, 2.633, 6.205], [5.62, 4.357, 10.123], [3.214, 5.004, 11.019], [2.081, 8.043, 5.51], [0.166, 2.857, 7.108], [4.703, 9.292, 6.1], [4.019, 4.137, 9.935], [6.062, 10.117, 6.612], [10.09, 9.16, 5.201], [5.59, 6.152, 13.843], [6.029, 2.026, 8.728], [2.752, 5.745, 12.367], [9.2, 10.286, 5.976], [0.941, 9.492, 9.44], [1.175, 3.855, 9.543], [1.042, 10.053, 10.956], [9.614, 5.577, 7.638], [10.129, 0.306, 11.264], [4.805, 1.954, 14.134], [9.867, 2.496, 9.823], [6.267, 6.156, 8.167], [3.626, 7.108, 12.471], [4.55, 5.86, 6.257], [2.381, 0.403, 11.248], [10.116, 6.56, 5.27], [7.469, 5.895, 5.951], [5.995, 3.833, 6.728], [8.076, 2.392, 7.185], [6.167, 0.548, 9.464], [4.935, 0.425, 10.512], [9.087, 5.544, 6.062], [8.601, 0.674, 11.534], [3.85, 4.76, 8.428], [1.022, 8.661, 11.771], [2.93, 4.862, 13.7], [5.9, 8.547, 12.831], [0.43, 7.226, 11.358], [6.465, 2.39, 7.21], [8.185, 2.147, 12.218], [0.524, 6.747, 9.791], [8.667, 5.666, 11.532], [6.658, 4.627, 20.992], [7.906, 0.084, 20.612], [4.561, 0.509, 22.79], [8.053, 1.77, 24.369], [9.83, 7.334, 17.798], [0.876, 5.73, 20.767], [4.183, 5.151, 15.138], [6.299, 2.922, 24.798], [9.481, 8.099, 15.347], [3.738, 10.422, 16.712], [9.8, 4.356, 23.266], [7.734, 10.368, 16.296], [4.561, 5.758, 22.784], [9.806, 0.48, 24.743], [1.05, 0.514, 22.785], [4.555, 7.018, 24.366], [2.866, 8.368, 17.772], [0.402, 1.463, 19.568], [9.809, 8.171, 24.796], [8.057, 8.486, 22.983], [4.558, 8.485, 22.977], [6.232, 9.807, 21.198], [5.378, 9.441, 16.202], [4.554, 1.77, 24.369], [0.268, 9.835, 18.318], [3.732, 7.709, 19.67], [2.231, 0.838, 17.884], [8.447, 1.582, 16.966], [5.451, 7.222, 20.646], [1.051, 1.771, 24.368], [10.423, 1.522, 17.153], [1.05, 3.238, 22.976], [1.053, 7.021, 24.363], [3.098, 1.769, 20.827], [1.856, 3.761, 18.89], [6.339, 3.483, 19.385], [6.31, 0.48, 24.74], [4.553, 3.232, 22.974], [2.803, 5.729, 24.728], [9.806, 9.608, 23.269], [8.049, 5.764, 22.785], [2.802, 4.351, 23.264], [8.051, 3.237, 22.978], [1.045, 5.762, 22.783], [6.337, 1.796, 20.391], [2.447, 4.486, 21.213], [7.855, 8.624, 19.494], [7.279, 6.55, 20.743], [3.398, 9.362, 20.77], [2.804, 8.168, 24.794], [3.203, 4.396, 16.842], [4.562, 0.504, 20.599], [7.898, 0.556, 18.664], [6.304, 5.729, 24.742], [10.241, 4.088, 21.058], [6.304, 8.17, 24.799], [10.064, 8.344, 19.561], [6.309, 9.604, 23.272], [8.061, 0.513, 22.787], [1.434, 2.742, 20.752], [6.669, 9.474, 17.822], [6.302, 4.355, 23.268], [2.419, 9.254, 15.611], [9.801, 2.922, 24.796], [2.804, 0.479, 24.736], [8.055, 7.018, 24.37], [2.802, 2.92, 24.794], [1.464, 7.509, 20.024], [9.669, 9.701, 21.08], [1.056, 8.488, 22.972], [9.8, 5.73, 24.738], [2.807, 9.604, 23.269], [4.428, 3.596, 18.851], [4.961, 10.435, 18.568], [7.444, 3.119, 17.739], [7.272, 7.549, 16.858], [8.326, 2.282, 14.943], [10.016, 7.072, 16.302], [7.617, 4.708, 14.933], [9.859, 4.612, 11.18], [6.324, 6.59, 17.596], [2.477, 7.908, 16.336], [3.169, 4.391, 18.369], [5.272, 3.452, 14.614], [3.525, 6.99, 15.759], [0.752, 0.775, 18.233], [5.823, 5.534, 16.612], [6.998, 5.807, 18.757], [0.945, 2.819, 11.938], [9.552, 5.664, 15.945], [0.238, 3.432, 10.823], [1.153, 7.084, 16.203], [7.208, 8.782, 14.558], [1.21, 6.157, 12.26], [9.474, 6.674, 20.581], [5.311, 7.6, 18.17], [3.273, 5.809, 18.948], [3.956, 1.296, 15.337]]}, "structure_after_r2SCAN": {"cell_angstrom": [10.5, 10.5, 30.0], "elements": "O O Si O O O O Si Si O O Si O O O Si O O Si Si Si O O Si O O O Si O O Si Si O O O O O Si Si O O O Si Si O O Si O O Si O O O O O O O O O Si O Si Si O O O O Si Si O O Si O Hf O Hf O Hf Hf O O Hf Hf O O O O Hf O O O O O O O Hf O Hf O Hf O Hf O O Hf O O Hf O O O Hf O Hf O O O O O Hf O O O Hf O O O O Hf Hf O Hf Hf Hf O O O Hf O O O O O Hf O O O O O P Nd O P P P O O P O O O O P O Nd O O O O O", "tags": "01110100010100111001001000001100110001001010111011101010000110101111011111221112112122221122211211111212211122222222111112111212122112122221122211111111111111111111111111", "positions_angstrom": [[2.293, 9.936, 7.176], [7.607, 0.314, 10.226], [5.276, 7.269, 12.359], [5.762, 6.82, 10.847], [10.026, 10.475, 7.382], [9.316, 7.071, 11.745], [7.614, 9.796, 6.073], [3.198, 8.731, 6.582], [0.568, 2.601, 8.65], [4.087, 1.968, 12.569], [9.346, 1.275, 5.285], [3.731, 1.335, 11.116], [1.461, 1.271, 8.657], [9.196, 4.045, 5.416], [8.366, 10.563, 12.958], [6.342, 5.762, 9.773], [7.906, 5.081, 12.768], [6.15, 9.936, 8.228], [1.002, 10.329, 8.076], [7.803, 1.568, 13.44], [3.392, 6.002, 7.458], [3.493, 7.612, 7.735], [6.259, 1.238, 13.721], [0.441, 7.893, 5.782], [5.853, 1.203, 6.267], [0.282, 7.858, 7.423], [1.754, 5.787, 7.525], [6.083, 5.442, 6.724], [7.908, 5.593, 10.077], [3.584, 2.59, 10.093], [0.398, 6.431, 8.234], [9.341, 2.633, 6.205], [5.61, 4.354, 10.143], [3.161, 5.048, 10.903], [2.081, 8.043, 5.51], [0.166, 2.857, 7.108], [4.703, 9.292, 6.1], [4.017, 4.131, 9.911], [6.062, 10.117, 6.612], [10.09, 9.16, 5.201], [5.701, 6.357, 13.721], [6.029, 2.026, 8.728], [2.764, 5.798, 12.255], [9.2, 10.286, 5.976], [1.011, 9.455, 9.414], [1.185, 3.848, 9.531], [1.079, 10.036, 10.922], [9.614, 5.577, 7.638], [10.177, 0.323, 11.133], [4.887, 2.1, 13.965], [9.854, 2.514, 9.8], [6.267, 6.156, 8.167], [3.651, 7.152, 12.342], [4.55, 5.86, 6.257], [2.419, 0.375, 11.23], [10.116, 6.56, 5.27], [7.469, 5.895, 5.951], [5.995, 3.833, 6.728], [8.076, 2.392, 7.185], [6.176, 0.547, 9.447], [4.959, 0.439, 10.503], [9.087, 5.544, 6.062], [8.657, 0.7, 11.384], [3.85, 4.76, 8.428], [0.956, 8.671, 11.766], [3.011, 4.85, 13.523], [5.861, 8.721, 12.596], [0.385, 7.224, 11.358], [6.465, 2.39, 7.21], [8.245, 2.193, 11.99], [0.502, 6.747, 9.791], [8.661, 5.59, 11.493], [6.662, 4.712, 20.614], [7.909, 0.158, 20.254], [4.542, 0.576, 22.398], [8.034, 1.838, 23.977], [9.863, 7.425, 17.455], [0.878, 5.776, 20.365], [4.273, 5.271, 14.898], [6.28, 2.989, 24.406], [9.483, 8.17, 15.0], [3.795, 10.486, 16.406], [9.78, 4.423, 22.875], [7.767, 10.48, 15.952], [4.541, 5.825, 22.393], [9.787, 0.547, 24.352], [1.03, 0.581, 22.394], [4.536, 7.085, 23.974], [2.886, 8.46, 17.433], [0.401, 1.527, 19.185], [9.79, 8.238, 24.404], [8.037, 8.554, 22.591], [4.539, 8.552, 22.586], [6.224, 9.891, 20.815], [5.43, 9.508, 15.852], [4.535, 1.838, 23.977], [0.322, 9.888, 17.96], [3.756, 7.77, 19.315], [2.293, 0.898, 17.582], [8.522, 1.656, 16.66], [5.476, 7.297, 20.289], [1.032, 1.838, 23.976], [10.501, 1.549, 16.758], [1.031, 3.305, 22.585], [1.033, 7.088, 23.971], [3.087, 1.831, 20.47], [1.877, 3.796, 18.526], [6.377, 3.57, 19.019], [6.29, 0.547, 24.349], [4.534, 3.299, 22.582], [2.783, 5.796, 24.337], [9.787, 9.675, 22.878], [8.03, 5.831, 22.394], [2.782, 4.418, 22.872], [8.031, 3.304, 22.587], [1.025, 5.829, 22.391], [6.346, 1.882, 20.007], [2.434, 4.536, 20.836], [7.877, 8.716, 19.14], [7.316, 6.648, 20.403], [3.412, 9.443, 20.377], [2.784, 8.236, 24.403], [3.242, 4.477, 16.519], [4.565, 0.59, 20.218], [7.925, 0.651, 18.318], [6.285, 5.796, 24.35], [10.224, 4.146, 20.659], [6.284, 8.237, 24.408], [10.108, 8.423, 19.216], [6.29, 9.671, 22.88], [8.042, 0.58, 22.396], [1.423, 2.784, 20.388], [6.714, 9.574, 17.471], [6.283, 4.422, 22.877], [2.465, 9.357, 15.264], [9.782, 2.989, 24.404], [2.784, 0.546, 24.345], [8.036, 7.085, 23.978], [2.783, 2.987, 24.402], [1.483, 7.581, 19.69], [9.679, 9.781, 20.714], [1.036, 8.555, 22.58], [9.78, 5.797, 24.347], [2.787, 9.671, 22.878], [4.458, 3.668, 18.522], [5.005, 10.513, 18.207], [7.518, 3.235, 17.37], [7.307, 7.629, 16.503], [8.376, 2.419, 14.695], [10.045, 7.163, 15.958], [7.662, 4.719, 14.874], [9.929, 4.619, 11.184], [6.385, 6.691, 17.291], [2.5, 8.015, 15.991], [3.19, 4.445, 18.039], [5.406, 3.584, 14.418], [3.553, 7.087, 15.449], [0.806, 0.828, 17.868], [5.879, 5.579, 16.379], [7.11, 5.937, 18.429], [0.962, 2.768, 11.899], [9.6, 5.746, 15.637], [0.258, 3.419, 10.808], [1.176, 7.202, 15.845], [7.223, 8.863, 14.299], [1.218, 6.199, 12.261], [9.492, 6.757, 20.233], [5.346, 7.68, 17.831], [3.266, 5.866, 18.624], [4.064, 1.472, 15.193]]}, "notes_on_the_results": {"known_limit": "Where our DFT code holds a lanthanide's 4f shell in the core, it uses pslibrary's PAW files with an added f projector. That projector was set by agreement with VASP, so a repeat in VASP isn't wholly independent. "}, "run_times": ["melt and quench of 2 cells with the learned potential PET-MAD, 64 runs (170 atoms): 2,519 to 5,143 s each on 4 vCPUs (AMD EPYC, Intel Xeon).", "r²SCAN relaxation in our DFT code, 127 runs (170 atoms): 147 to 1,183 s each on 16 vCPUs (AMD EPYC, Intel Xeon).", "HSE06 single point in our DFT code, 4 runs (170 atoms): 701 to 963 s each on 16 vCPUs (Intel Xeon).", "r²SCAN relaxation in our DFT code (170 atoms): 905 s on 16 vCPUs (Intel Xeon)."]}